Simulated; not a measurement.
{"material": "amorphous Hf₅₃Lu₄₇ oxide", "nominal_atomic_percent": {"Hf": 19.17, "Lu": 17.0, "O": 63.83}, "how_its_cells_were_made": "The learned potential PET-MAD-S 1.6 cooled 6 melts of about 100 atoms (starting temperature 4300 to 4500 K) at 95 to 99 K/ps, with its pressure corrected to DFT's, to 45% of their starting temperature, and then to 300 K in a few ps. VASP, in r²SCAN+rVV10 without spin, then relaxed each glass's atoms and volume at 0 K. Springs kept the hot anions from pairing. So fast a quench leaves more disorder than a real glass has, and the composition may really crystallise or unmix.", "cell": "Number 2 of 6. One cell's values scatter about the glass's.", "atoms_in_the_cell": {"Hf": 19, "Lu": 18, "O": 65}, "structure": {"method": "A learned potential's quench, last relaxed in r²SCAN+rVV10 by our DFT code.", "cubic_cell_side_angstrom": 11.109, "positions_angstrom": {"Hf": [[4.72, 8.99, 10.51], [5.64, 10.18, 7.69], [5.51, 5.04, 10.55], [10.66, 10.99, 1.99], [8.44, 0.79, 7.85], [2.97, 9.9, 2.05], [7.45, 10.55, 4.78], [2.87, 6.77, 3.0], [10.74, 6.66, 8.76], [8.83, 2.07, 3.7], [3.54, 3.51, 1.48], [8.44, 5.43, 2.28], [1.69, 1.79, 3.59], [2.57, 4.12, 9.12], [5.31, 1.67, 9.77], [8.49, 4.32, 8.99], [10.82, 2.79, 0.41], [6.09, 6.91, 4.94], [4.79, 1.28, 4.4]], "Lu": [[0.35, 4.83, 3.16], [2.48, 1.63, 6.97], [3.19, 4.52, 5.41], [2.15, 6.94, 10.89], [10.75, 3.5, 6.43], [5.23, 6.85, 7.97], [7.75, 10.84, 0.71], [7.85, 7.18, 10.44], [5.93, 7.77, 2.07], [9.06, 8.55, 2.95], [10.34, 10.02, 9.82], [2.22, 0.86, 10.3], [10.85, 10.92, 5.69], [8.83, 8.47, 7.06], [3.5, 9.54, 5.06], [2.08, 9.01, 8.04], [0.35, 7.92, 4.82], [7.51, 2.95, 0.72]], "O": [[9.62, 9.66, 0.79], [1.46, 9.4, 5.97], [4.18, 2.63, 5.73], [9.91, 5.09, 7.68], [7.51, 5.12, 0.44], [0.77, 8.31, 9.69], [6.77, 1.3, 4.03], [7.5, 10.17, 6.88], [9.37, 9.2, 5.13], [9.34, 1.62, 1.59], [6.39, 1.01, 8.08], [6.17, 9.46, 0.79], [5.64, 7.0, 11.05], [8.51, 0.09, 9.76], [1.34, 5.74, 9.3], [7.0, 7.4, 6.61], [5.43, 3.84, 1.08], [3.76, 1.97, 0.17], [1.2, 2.95, 10.17], [3.52, 2.24, 8.79], [10.01, 10.5, 7.67], [1.97, 11.04, 8.39], [4.7, 5.95, 6.04], [1.94, 3.87, 7.21], [1.66, 6.21, 4.58], [6.52, 3.33, 9.72], [6.79, 5.99, 3.38], [7.8, 3.53, 2.76], [3.64, 2.15, 3.0], [9.25, 8.21, 9.15], [3.7, 7.94, 1.34], [8.93, 2.71, 7.69], [3.31, 4.96, 11.1], [6.99, 8.7, 3.92], [4.37, 10.59, 3.18], [8.51, 10.76, 2.94], [4.56, 7.74, 3.93], [9.22, 3.07, 10.39], [0.15, 0.64, 0.02], [10.83, 1.09, 3.73], [6.17, 8.68, 8.98], [2.22, 8.69, 3.49], [1.31, 3.06, 1.92], [0.43, 1.57, 6.57], [1.42, 6.3, 1.74], [6.95, 5.79, 8.99], [4.13, 8.89, 7.04], [10.1, 4.36, 1.56], [4.7, 10.78, 9.42], [4.36, 5.06, 8.81], [3.53, 7.8, 9.39], [1.39, 3.45, 4.63], [9.84, 3.6, 4.5], [2.69, 0.57, 4.99], [3.0, 10.05, 0.05], [5.37, 10.76, 5.61], [1.61, 0.22, 2.15], [8.83, 0.86, 5.54], [3.58, 4.9, 3.15], [9.91, 6.52, 3.44], [10.86, 7.54, 6.93], [8.04, 7.37, 1.49], [6.38, 1.22, 0.29], [10.99, 9.41, 3.15], [9.49, 5.8, 10.06]]}}, "density": {"method": "The volume that VASP's r²SCAN+rVV10 gave after the learned potential's quench.", "known_error": "It was 4% from the measured density (root mean square) in 45 oxide glasses and dense films.", "g_per_cm3": 9.18}, "thermal_conductivity": {"method": "Calculated by the harmonic theory of Allen and Feldman, in r²SCAN+rVV10 without spin, by our plane-wave PAW DFT code. That relaxed the cell's atoms again at its volume, to 0.003 eV/Å, and found its force constants by perturbation theory, at 500 eV and Γ. They were interpolated to 4×4×4 wavevectors, with the long-ranged forces of the Born charges. A mode's diffusivity sums its couplings to the others by the heat flux, and we gave that sum's delta function a Gaussian's standard deviation of 1.1 meV, which is four spacings of the lower half of the modes. The modes have Bose–Einstein statistics, and the structure is frozen at every temperature. Anharmonicity, the long free paths of sound waves, any electrons' heat and a film's interfaces are left out.", "known_error": "It usually reads low, and it failed its check on films. For about 55 bulk oxide glasses at room temperature, it gave a median 0.8 of the measured value, and 0.65 to 1.1 for eight in ten. About a quarter of those were measured as diffusivities, which we multiplied by our own heat capacities. For 19 oxide and nitride films the median was 0.8 too, but that range was 0.5 to 1.6, and it predicted the changes between one laboratory's films no better than assuming none. In–Zn and In–Ga–Zn oxides read 0.45 to 0.75, and no oxide of Hf or Zr could be checked. Other temperatures are nearly unchecked, and the cold values can be much lower still, as Si₃N₄'s was at 100 K.", "at_300_k_w_per_m_k": 0.761, "along_x_y_and_z_at_300_k_w_per_m_k": [0.745, 0.766, 0.772], "by_temperature_w_per_m_k": {"100 K": 0.388, "150 K": 0.527, "200 K": 0.632, "250 K": 0.708, "300 K": 0.761, "400 K": 0.826, "500 K": 0.861, "600 K": 0.882}}, "dielectric_response": {"method": "Perturbation theory in r²SCAN+rVV10 by our DFT code, on a shifted 2×2×2 mesh, with the ions' part from the harmonic modes at Γ. One soft mode can dominate that part in a cell.", "known_error": "These weren't themselves checked against measurements. In 356 oxide cells both constants were a median 2% above those of a method in VASP, whose static constant erred by about 25% against measured oxides. That one was 1.6 to 1.8 times too high for five of nine films with much La or Zr, and only 0.4 to 0.6 of the four highest measured constants, those of Nb₂O₅, SrTa₂O₆, LaLuO₃ and a bismuth borate.", "electronic_dielectric_constant": 4.03, "static_dielectric_constant": 16.0, "mean_born_charges_e": {"Hf": 4.81, "Lu": 3.68, "O": -2.43}}, "run_times": ["r²SCAN+rVV10 relaxation, perturbation theory with a field and Allen–Feldman sums in our DFT code (102 atoms): 1,100 s on 16 vCPUs (AMD EPYC)."]}